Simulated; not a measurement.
{"formula": "CaNi3", "space_group": "R-3m", "property": "vacancy", "of": {"defect": "Ca vacancy", "site": ["Ca", "6c", 0, 0, 0.1402], "charge": 0}, "method": {"name": "r²SCAN supercell, relaxed in a fixed cell", "program": "dft", "known_error": "In 25 pure metals the vacancy's energy was 0.3 eV from the measured one on average and up to 1.1 eV off; no alloy or metallic compound was checked, and of magnetic compounds only two oxides, whose O vacancies were 0.3 and 0.9 eV too high."}, "notes": ["It is in a ferromagnetic supercell of 48 atoms that repeats every 9.8 Å.", "In the compound the chemical potential of Ca is at most its element's, and wherever it is lower, the vacancy costs less by as much.", "An element's sites are numbered in the order in which the structure lists them.", "The remaining notes are on the crystal's structure and ground state.", "r²SCAN can give a metal moments that are too large, or that the real one lacks, and can choose the wrong order."], "caution": "The crystal's structure or ground state is in some doubt; see the notes after the results.", "values": {"formation_energy_with_its_atom_put_in_its_element_eV": 2.09, "the_same_with_no_atom_moved_eV": 2.56, "element_as": "fcc Ca (space group Fm-3m)", "change_of_net_moment_muB": 1.3}, "structure": {"cell": {"a": 4.95, "c": 24.049}, "sites": [["Ca", "3a", 0, 0, 0], ["Ca", "6c", 0, 0, 0.1402], ["Ni", "3b", 0, 0, 0.5], ["Ni", "6c", 0, 0, 0.3322], ["Ni", "18h", 0.1654, 0.8346, 0.4137]], "relaxed_in": "r²SCAN", "starting_structure": "a calculated one from the Materials Project"}, "ground_state": {"method": "r²SCAN", "program": "dft", "energy_above_hull_meV_per_atom": 0, "magnetic_order": "ferromagnetic", "kind_of_order_is_decided_in_this_method": false}, "notes_on_the_results": {"notes": ["Of the sites that DFT relaxed, the cheapest is Ca2.", "Relaxing moves the nearest atoms: 12 Ni by 0.03 Å outwards on average; 4 Ca by 0.19 to 0.32 Å inwards.", "A learned potential (PET-OMat) gave DFT its first guess, and found no other low minimum by pushing the atoms around this vacancy. From the undistorted crystal, DFT reached the same energy. A further site was relaxed only with that potential, which puts Ca1 higher, though it can misrank them.", "The remaining notes are on the crystal's structure and ground state.", "The magnetic order is undecided, since the lowest states are too close to rank with confidence."]}, "run_times": {"this_property": ["The learned potential PET-OMat, relaxations of a supercell with a vacancy (47 atoms, 2 defect positions): 26 s on 16 vCPUs (Intel Xeon).", "r²SCAN relaxation in a fixed cell, 3 runs (3×3×3 k-mesh, spin-polarised): from 66 s (48 atoms, 4 steps) to 2.0 min (47 atoms, 4 steps) on 16 vCPUs, summing to 4.4 min.", "r²SCAN single point, 3 runs (spin-polarised): from 20 s (12 atoms, 864 k-points) to 2.8 min (47 atoms, 6×6×6 k-mesh) on 16 vCPUs (AMD EPYC), summing to 3.9 min.", "r²SCAN single point (12 atoms, 108 k-points, spin-polarised): 15 s on 4 vCPUs (AMD EPYC).", "Together these used 2.3 vCPU-hours.", "Its runs, timed or not, include those on the perfect crystal, but not any shared ones behind its element's energy."]}}